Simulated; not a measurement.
{"formula": "TbAuGe", "space_group": "P6_3mc", "property": "Seebeck coefficient against doping and temperature", "of": {"carriers": "holes"}, "method": {"name": "Boltzmann equation at a constant relaxation time, on r²SCAN's bands with spin–orbit coupling", "program": "VASP 6.6.1 and BoltzTraP2 26.3.1", "known_error": "In our tests on six undoped semimetals at 300 K, it had the wrong sign in four, and missed the measured coefficients by 9 to 177 μV/K. In later tests with our DFT code on ScAs and WSi₂, whose bands overlap by over 1 eV, it had the right signs, and missed their small coefficients by up to 7 μV/K. Our only test on a doped crystal whose bands overlap by over 0.1 eV in r²SCAN was Cu₃SbSe₄, which is really a semiconductor, and there it missed measured coefficients by up to 340 μV/K."}, "notes": ["The bands are VASP's, with its own PAW files, since our DFT code can't give spin–orbit coupling with the PAW files that we made to hold 4f in the core. So their gap without the coupling can differ from the ground state's.", "BoltzTraP2 interpolated the bands from 720 k-points that symmetry leaves distinct, and misses further points near the edges by about 2 meV.", "Each mass is that of one parabolic band with as many holes and the same conductivity or Seebeck coefficient. Those are of the holes alone, and count the undoped crystal's own among them.", "The values without an axis are for grains of all orientations side by side.", "While one sign of carrier conducts, the coefficient depends on how the relaxation time changes with energy, and not on its length. The second set of values has scattering in proportion to the density of states, which in doped crystals missed measurements by more, nearly always falling short, and sometimes had the wrong sign. Among undoped semimetals it had the measured sign in CoSi, NbP, NbAs, TaAs and ScAs, but on r²SCAN's bands not in Fe₂VAl.", "Doping only moves the Fermi level in the static crystal's bands, which is crude at 10²¹ per cm³. Phonon drag and polarons are left out, and whether the crystal can be so doped or so heated isn't calculated.", "The remaining notes are on the crystal's structure and ground state.", "Tb is calculated as trivalent, with its 4f electrons held in the core, so their moment and levels are left out. Its PAW file is pslibrary's, regenerated with an added f projector that was set by agreement with VASP.", "The ground state's values with spin–orbit coupling are our DFT code's without it, plus the changes that VASP finds in r²SCAN, since our DFT code can't add it with our PAW files that hold 4f electrons in the core."], "caution": "Some of these results are doubtful; see the notes after them.", "structure": {"cell": {"a": 4.429, "c": 7.402}, "sites": [["Tb", "2a", 0, 0, 0], ["Au", "2b", "1/3", "2/3", 0.215], ["Ge", "2b", "1/3", "2/3", 0.791]], "relaxed_in": "r²SCAN", "starting_structure": "a calculated one from the Materials Project"}, "values": {"net_doping_per_cm3": [1e+18, 1e+19, 1e+20, 1e+21], "seebeck_coefficient_microvolt_per_K": {"300 K": [-32, -31, -14, 15], "600 K": [-24, -22, -9, 30], "900 K": [-13, -12, -2, 44]}, "seebeck_coefficient_with_scattering_by_density_of_states_microvolt_per_K": {"300 K": [99, 97, 71, -3], "600 K": [58, 57, 45, -5], "900 K": [44, 43, 37, -4]}, "seebeck_coefficient_by_axis_microvolt_per_K": {"a": {"300 K": [-30, -29, -13, 13], "600 K": [-19, -18, -6, 27], "900 K": [-7, -6, 3, 39]}, "c": {"300 K": [-42, -40, -19, 21], "600 K": [-48, -45, -23, 43], "900 K": [-39, -38, -19, 61]}}, "conductivity_over_relaxation_time_1e18_per_ohm_m_s": {"300 K": [27, 27, 26, 65], "600 K": [32, 32, 32, 65], "900 K": [39, 39, 39, 65]}, "conductivity_over_relaxation_time_by_axis_1e18_per_ohm_m_s": {"a": {"300 K": [35, 35, 33, 77], "600 K": [40, 40, 40, 76], "900 K": [47, 47, 47, 76]}, "c": {"300 K": [12, 12, 12, 43], "600 K": [16, 16, 16, 43], "900 K": [22, 22, 21, 43]}}, "undoped_seebeck_coefficient_microvolt_per_K": {"300 K": -32, "600 K": -24, "900 K": -13}, "undoped_seebeck_coefficient_with_scattering_by_density_of_states_microvolt_per_K": {"300 K": 99, "600 K": 58, "900 K": 44}, "undoped_seebeck_coefficient_by_axis_microvolt_per_K": {"a": {"300 K": -30, "600 K": -19, "900 K": -7}, "c": {"300 K": -42, "600 K": -48, "900 K": -40}}, "undoped_conductivity_over_relaxation_time_1e18_per_ohm_m_s": {"300 K": 27, "600 K": 32, "900 K": 39}, "undoped_conductivity_over_relaxation_time_by_axis_1e18_per_ohm_m_s": {"a": {"300 K": 35, "600 K": 40, "900 K": 47}, "c": {"300 K": 12, "600 K": 16, "900 K": 22}}, "undoped_carriers_of_each_sign_per_cm3": {"300 K": 1.8e+20, "600 K": 2.4e+20, "900 K": 3.3e+20}, "fermi_level_below_the_valence_band_top_eV": {"300 K": [0.41, 0.41, 0.43, 0.85], "600 K": [0.46, 0.47, 0.48, 0.85], "900 K": [0.52, 0.52, 0.54, 0.84]}, "conductivity_mass_in_electron_masses": {"300 K": [0.23, 0.23, 0.24, 0.43], "600 K": [0.26, 0.26, 0.27, 0.43], "900 K": [0.3, 0.3, 0.31, 0.44]}, "seebeck_mass_in_electron_masses": {"300 K": [0.27, 0.27, 0.28, 0.48], "600 K": [0.29, 0.29, 0.3, 0.5], "900 K": [0.33, 0.33, 0.34, 0.51]}, "highest_power_factor_over_relaxation_time_1e10_W_per_m_K2_s": {"300 K": 1.4, "600 K": 5.9, "900 K": 13}, "doping_at_that_power_factor_per_cm3": {"300 K": 1e+21, "600 K": 1e+21, "900 K": 1e+21}, "seebeck_coefficient_at_that_power_factor_microvolt_per_K": {"300 K": 15, "600 K": 30, "900 K": 44}, "overlap_of_these_bands_eV": 0.42}, "ground_state": {"method": "r²SCAN", "program": "our DFT code", "energy_above_hull_meV_per_atom": 0, "magnetic_order_without_4f_moments": "none"}, "notes_on_the_results": {"notes": ["The undoped crystal's own electrons and holes change the coefficient by 10 μV/K or more up to 10²⁰ per cm³ at 300 K, up to 10²⁰ at 600 K and up to 10²⁰ at 900 K, and the second set's often at heavier doping and lower temperature too. Those values, of which some even have their sign reversed, hang on the overlap, and on giving electrons and holes the same relaxation time. r²SCAN can close a real gap. In our DFT code and without spin–orbit coupling, HSE06 gives these bands no gap.", "The bands have an overlap of 0.42 eV, against an overlap of 0.42 eV without spin–orbit coupling. A narrow gap or an overlap can change much with the method, and these results with it. The 4f electrons of Tb are held in the core. That leaves out their moments, which would scatter the carriers, and their levels, which may lie in the gap and trap them.", "Within 0.3 eV of their top, the valence bands have maxima at a point near k = (0.03, 0, 0) (one valley, in one spin–orbit branch) and at Γ (one valley, 0.06 eV lower). Here k is in the reciprocal axes of the conventional cell. Valleys with a barrier of under 15 meV between them count as one. Where the coupling parts the spins, a valley that is named for a point may lie beside it.", "If the real crystal has a gap, even HSE06 may leave it too narrow or closed, since the structure was relaxed without one, which can move the bonds that set it.", "The undoped values hang on the overlap, and the coefficient above all on the assumption that electrons and holes have the same relaxation time. At 300, 600 and 900 K the two sets disagree even in its sign, so the bands alone don't settle it.", "The highest power factor is sought among the dopings of 10¹⁷ to 10²¹ per cm³ that give the coefficient the carriers' own sign, and leave the Fermi level within 0.5 eV of the overlap. At 300, 600 and 900 K it is still rising at one of those limits. At 300, 600 and 900 K its coefficient is under 100 μV/K in size, so the carriers' own conduction of heat would leave a poor thermoelectric."]}, "run_times": {"this_property": ["VASP, r²SCAN single point, 2 runs (6 atoms): 38 s (48 k-points, light settings) and 3.2 min (486 k-points) on 4 vCPUs.", "VASP, r²SCAN single point with band energies, 2 runs (6 atoms, 486 k-points): 56 s (bands at 14 k-points) and 5.7 min (bands at 383 k-points) on 16 vCPUs.", "VASP, r²SCAN+SOC single point with band energies, 4 runs (6 atoms, 600 k-points): from 15 min (bands at 36 k-points) to 50 min (bands at 250 k-points) on 16 vCPUs, summing to 2.5 h.", "BoltzTraP2, band interpolation and Boltzmann transport (6 atoms, 20 bands, 720 irreducible k-points): 36 s on 4 vCPUs (Intel Xeon).", "BoltzTraP2, band interpolation and search for valleys (6 atoms, 20 bands, 720 irreducible k-points): 29 s on 4 vCPUs (Intel Xeon).", "Together these used 43 vCPU-hours."]}}